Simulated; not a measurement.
{"series": "Core levels of the products of the adsorption of oxidants on bare NiAl(110)", "what_changes": "the oxidant", "about": "These values are gathered from the members' own records, and the series may have further members that aren't given here. A pair of members is compared in the methods that have both. The methods disagree on it if two put it in opposite orders, each by more than any stated margin, and it's otherwise too close to tell if one is within that margin. Signs are counted likewise. A percentage is null where the mean size is within the margin. Agreement between methods doesn't show that they're right.", "quantities": [{"quantity": "O 1s binding energy from the Fermi level, in eV", "methods_and_checks": ["Plane-wave PAW DFT in VASP 6.6.1, as the difference of total energies with and without a core hole, corrected on a surface for the hole's periodic images. Each functional takes the same structure, which r²SCAN+rVV10 in our DFT code relaxed, mostly from a learned potential's proposal. Each element's binding energies are tied to one measured line, so the functionals' agreement on their size shows little, and it's their changes between members that test them. The runs have a frozen core, and on our test molecules r²SCAN's 2p shifts of Al, Si, P and S were on average 6 to 7% larger than all-electron PySCF's, by up to 0.6 eV, and some metals' were off by as large a share or more. A small shift whose initial- and final-state parts nearly cancel can be off by a larger one. A member with unlike atoms of an element gives the sort that its note names. Unless the quantity names an element, that atom can be of another element from one member to the next, as the one that binds comes first. Outside metals each face has its own zero, its vacuum level, so a change of binding energy between faces includes that of their potentials, and spectra wouldn't show it as it stands. Members can differ in their site and coverage, and their own records have the known errors."], "members": [{"member": "H2O2", "note": "1s of O in OH, bonded to H, and to 2 Al and Ni of the surface; its sort is unchecked against measurements", "r²SCAN": 532.67, "RPBE": 532.56, "PBEsol": 532.68}, {"member": "O2", "note": "1s of O, bonded to 2 Al and Ni of the surface; its sort is unchecked against measurements", "r²SCAN": 529.71, "RPBE": 529.75, "PBEsol": 529.93}, {"member": "O3", "note": "1s of O, bonded to 2 Al and Ni of the surface; its sort is unchecked against measurements", "r²SCAN": 529.57, "RPBE": 529.61, "PBEsol": 529.79}, {"member": "N2O", "note": "1s of O, bonded to 2 Al and Ni of the surface; its sort is unchecked against measurements", "r²SCAN": 529.79, "RPBE": 529.81, "PBEsol": 529.99}, {"member": "CO2", "note": "1s of O, bonded to 2 Al and Ni of the surface; its sort is unchecked against measurements", "r²SCAN": 529.75, "RPBE": 529.78, "PBEsol": 529.96}], "agreement": {"margin": 0.1, "all methods": {"on_each_member's_sign": {"agree": 5, "disagree": 0}, "on_each_pair's_order": {"agree": 7, "disagree": 0, "too_close_to_tell": 3}}, "RPBE against r²SCAN": {"on_each_member's_sign": {"agree": 5, "disagree": 0}, "on_each_pair's_order": {"agree": 7, "disagree": 0, "too_close_to_tell": 3}, "mean_difference": 0.004, "mean_absolute_difference_as_percent_of_the_mean_size": 0.0, "mean_absolute_difference_in_changes_between_members_as_percent_of_their_mean_size": 5.1}, "PBEsol against r²SCAN": {"on_each_member's_sign": {"agree": 5, "disagree": 0}, "on_each_pair's_order": {"agree": 7, "disagree": 0, "too_close_to_tell": 3}, "mean_difference": 0.172, "mean_absolute_difference_as_percent_of_the_mean_size": 0.0, "mean_absolute_difference_in_changes_between_members_as_percent_of_their_mean_size": 7.0}}}, {"quantity": "shift of the named atom's line from the free molecule's, in eV", "methods_and_checks": ["Plane-wave PAW DFT in VASP 6.6.1, as the difference of total energies with and without a core hole, corrected on a surface for the hole's periodic images. Each functional takes the same structure, which r²SCAN+rVV10 in our DFT code relaxed, mostly from a learned potential's proposal. Each element's binding energies are tied to one measured line, so the functionals' agreement on their size shows little, and it's their changes between members that test them. The runs have a frozen core, and on our test molecules r²SCAN's 2p shifts of Al, Si, P and S were on average 6 to 7% larger than all-electron PySCF's, by up to 0.6 eV, and some metals' were off by as large a share or more. A small shift whose initial- and final-state parts nearly cancel can be off by a larger one. A member with unlike atoms of an element gives the sort that its note names. Unless the quantity names an element, that atom can be of another element from one member to the next, as the one that binds comes first. Outside metals each face has its own zero, its vacuum level, so a change of binding energy between faces includes that of their potentials, and spectra wouldn't show it as it stands. Members can differ in their site and coverage, and their own records have the known errors."], "members": [{"member": "H2O2", "note": "1s of O in OH, bonded to H, and to 2 Al and Ni of the surface; counted from free H2O2's O bonded to H and O; its sort is unchecked against measurements", "r²SCAN": -3.38, "RPBE": -3.67, "PBEsol": -3.48}, {"member": "O3", "note": "1s of O, bonded to 2 Al and Ni of the surface; counted from free O3's O bonded to O; its sort is unchecked against measurements", "r²SCAN": -7.35, "RPBE": -7.35, "PBEsol": -7.18}, {"member": "N2O", "note": "1s of O, bonded to 2 Al and Ni of the surface; counted from free N2O's O bonded to N; its sort is unchecked against measurements", "r²SCAN": -7.19, "RPBE": -7.22, "PBEsol": -7.02}, {"member": "CO2", "note": "1s of O, bonded to 2 Al and Ni of the surface; counted from free CO2's O bonded to C; its sort is unchecked against measurements", "r²SCAN": -6.87, "RPBE": -6.86, "PBEsol": -6.65}], "agreement": {"margin": 0.1, "all methods": {"on_each_member's_sign": {"agree": 4, "disagree": 0}, "on_each_pair's_order": {"agree": 6, "disagree": 0}}, "RPBE against r²SCAN": {"on_each_member's_sign": {"agree": 4, "disagree": 0}, "on_each_pair's_order": {"agree": 6, "disagree": 0}, "mean_difference": -0.0775, "mean_absolute_difference_as_percent_of_the_mean_size": 1.3, "mean_absolute_difference_in_changes_between_members_as_percent_of_their_mean_size": 7.6}, "PBEsol against r²SCAN": {"on_each_member's_sign": {"agree": 4, "disagree": 0}, "on_each_pair's_order": {"agree": 6, "disagree": 0}, "mean_difference": 0.115, "mean_absolute_difference_as_percent_of_the_mean_size": 2.7, "mean_absolute_difference_in_changes_between_members_as_percent_of_their_mean_size": 7.8}}}, {"quantity": "shift from the substrate's own line, of a surface atom that the species has changed, in eV", "methods_and_checks": ["Plane-wave PAW DFT in VASP 6.6.1, as the difference of total energies with and without a core hole, corrected on a surface for the hole's periodic images. Each functional takes the same structure, which r²SCAN+rVV10 in our DFT code relaxed, mostly from a learned potential's proposal. Each element's binding energies are tied to one measured line, so the functionals' agreement on their size shows little, and it's their changes between members that test them. The runs have a frozen core, and on our test molecules r²SCAN's 2p shifts of Al, Si, P and S were on average 6 to 7% larger than all-electron PySCF's, by up to 0.6 eV, and some metals' were off by as large a share or more. A small shift whose initial- and final-state parts nearly cancel can be off by a larger one. A member with unlike atoms of an element gives the sort that its note names. Unless the quantity names an element, that atom can be of another element from one member to the next, as the one that binds comes first. Outside metals each face has its own zero, its vacuum level, so a change of binding energy between faces includes that of their potentials, and spectra wouldn't show it as it stands. Members can differ in their site and coverage, and their own records have the known errors."], "members": [{"member": "H2O2", "note": "2p3/2 of surface Al bonded to 6 Ni and 3 Al, and to 2 O of the species; its sort is unchecked against measurements", "r²SCAN": 1.21, "RPBE": 1.14, "PBEsol": 1.11}, {"member": "O2", "note": "2p3/2 of surface Ni bonded to 6 Al and 4 Ni, and to O of the species; its sort is unchecked against measurements", "r²SCAN": -0.38, "RPBE": -0.38, "PBEsol": -0.38}, {"member": "O3", "note": "2p3/2 of surface Ni bonded to 6 Al and 4 Ni, and to O of the species; its sort is unchecked against measurements", "r²SCAN": -0.33, "RPBE": -0.35, "PBEsol": -0.35}, {"member": "N2O", "note": "2p3/2 of surface Ni bonded to 6 Al and 3 Ni, and to N of the species; its sort is unchecked against measurements", "r²SCAN": 0.12, "RPBE": 0.11, "PBEsol": 0.12}, {"member": "CO2", "note": "2p3/2 of surface Ni bonded to 6 Al and 4 Ni, and to C of the species; its sort is unchecked against measurements", "r²SCAN": 0.84, "RPBE": 0.79, "PBEsol": 0.77}], "agreement": {"margin": 0.1, "all methods": {"on_each_member's_sign": {"agree": 5, "disagree": 0}, "on_each_pair's_order": {"agree": 9, "disagree": 0, "too_close_to_tell": 1}}, "RPBE against r²SCAN": {"on_each_member's_sign": {"agree": 5, "disagree": 0}, "on_each_pair's_order": {"agree": 9, "disagree": 0, "too_close_to_tell": 1}, "mean_difference": -0.03, "mean_absolute_difference_as_percent_of_the_mean_size": 5.2, "mean_absolute_difference_in_changes_between_members_as_percent_of_their_mean_size": 4.1}, "PBEsol against r²SCAN": {"on_each_member's_sign": {"agree": 5, "disagree": 0}, "on_each_pair's_order": {"agree": 9, "disagree": 0, "too_close_to_tell": 1}, "mean_difference": -0.038, "mean_absolute_difference_as_percent_of_the_mean_size": 6.6, "mean_absolute_difference_in_changes_between_members_as_percent_of_their_mean_size": 6.2}}}]}